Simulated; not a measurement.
{"material": "amorphous La₅₉Hf₄₁ oxide", "family": "amorphous high-κ oxides", "design": {"base": "La", "second": "Hf", "second_percent": 41, "third": null, "third_percent": 0, "fourth": null, "fourth_percent": 0, "nitrogen": 0}, "nominal_atomic_percent": {"Hf": 15.16, "La": 21.81, "O": 63.03}, "method": "One cell of this glass, which learned potentials quenched from the melt and DFT then relaxed. One cell's values scatter about the glass's. Springs kept the hot anions from pairing. So fast a quench leaves more disorder than a real glass has, and the composition may really crystallise or unmix. VASP then calculated the cells in r²SCAN+rVV10 at one k-point, without spin. A cell counts as relaxed if no force is over 0.15 eV/Å. A learned potential proposes how the ions follow a strain or a field, and directions in which it slides are pinned. That can leave one cell's modulus a fifth too high. The moduli are Voigt's averages, an upper bound. Neighbours are counted within 1.32 times the cation's usual distance to its three nearest anions, and their means are over the cations. The mean bond length averages each kind of bond's median. The formation energy is from the elements' crystals and molecules, whose runs had their own cutoff and k-meshes, with no correction. The electrons' responses are plain r²SCAN's. The spectrum is of independent electrons on a finer mesh, with the empty bands raised by HSE06's shift. Tauc's line is fitted where α is 30,000 to 200,000 per cm, and no gap is given where it ends well below the cells' lowest transitions. The index is at 633 nm, from ε∞ in a finite field, with that spectrum's dispersion.", "check_against_measurements": {"summary": "Against measurements on dense films and bulk glasses of oxides and oxynitrides, this method's mean error, and its root-mean-square error in a change, were: density 1% low and 5% (45 cases); Young's modulus 18% low and 21% (29 cases); index 1% high and 3% (34 cases); dielectric constant κ 3% low and 37% (76 cases); Tauc gap 13% low and 23% (31 cases, and 1 with no value). Over amorphous materials of all sorts, they were 1% high and 2% for 50 bond lengths, and 1% high and 13% for 53 coordination numbers. No formation energy or thermal conductivity was compared.", "properties": {"density": {"bar": "met", "least_change_taken_as_resolved": "12%"}, "Young's modulus": {"bar": "missed, with an error in a change of 21% (23% among films), against a bar of 11% and 64% for predicting no change", "least_change_taken_as_resolved": "26%"}, "refractive index": {"bar": "missed, with an error in a change of 4.1% among films, against a bar of 3.5% and 19% for predicting no change", "least_change_taken_as_resolved": "7%"}, "dielectric constant κ": {"bar": "missed, with an error in a change of 37% (45% among films), against a bar of 15% and 90% for predicting no change", "least_change_taken_as_resolved": "57%"}, "Tauc gap": {"bar": "missed, with an error in a change of 23%, against a bar of 9% and 39% for predicting no change", "least_change_taken_as_resolved": "26%"}, "mean bond length": {"bar": "missed, with an error in a change of 2.7% among films, against a bar of 2% and 22% for predicting no change", "least_change_taken_as_resolved": "4%"}, "mean coordination number": {"bar": "missed, with an error in a change of 13% (15% among films), against a bar of 10% and 69% for predicting no change", "least_change_taken_as_resolved": "17%"}}}, "known_limit": "In the comparison with measurements, five of nine films with much La or Zr had a calculated κ of 1.6 to 1.8 times the measured one, though two of LaLuO₃ had a third too little. So a rise in κ that comes from adding either may not be real.", "atoms_in_the_cell": {"Hf": 15, "La": 22, "O": 63}, "density_g_per_cm3": 7.408, "youngs_modulus_gpa": 90.491, "mean_coordination": 6.405, "mean_bond_length_angstrom": 2.342, "formation_energy_ev_per_atom": -3.755, "bulk_modulus_gpa": 93.582, "shear_modulus_gpa": 33.795, "failures": [], "structure_from_the_learned_potential": {"cubic_cell_side_angstrom": 11.494, "positions_angstrom": {"Hf": [[4.478, 9.81, 7.048], [9.677, 3.901, 11.146], [9.862, 8.034, 6.82], [7.432, 11.492, 6.363], [7.603, 10.265, 9.23], [4.914, 9.602, 10.907], [6.539, 7.545, 6.437], [0.403, 7.434, 3.707], [6.16, 4.439, 0.024], [7.42, 1.973, 3.818], [5.662, 4.8, 3.778], [10.669, 1.503, 5.521], [0.271, 6.793, 0.468], [1.836, 0.441, 10.85], [1.947, 4.175, 3.737]], "La": [[1.961, 8.555, 9.286], [10.667, 9.898, 0.173], [2.375, 9.806, 2.126], [5.279, 1.605, 9.455], [8.142, 6.952, 9.929], [4.298, 1.594, 1.732], [0.143, 5.525, 8.16], [8.271, 6.816, 1.994], [1.785, 3.83, 11.092], [8.026, 3.881, 7.95], [3.928, 6.678, 1.158], [4.382, 1.493, 5.398], [10.617, 1.233, 8.899], [3.268, 6.878, 5.667], [11.255, 1.659, 2.153], [4.692, 5.895, 8.995], [5.883, 10.02, 3.453], [1.264, 10.356, 5.914], [9.875, 4.579, 4.679], [7.967, 0.929, 0.426], [2.272, 2.871, 7.519], [9.575, 10.034, 3.705]], "O": [[5.991, 5.573, 1.97], [0.321, 1.824, 11.143], [5.325, 2.848, 3.578], [7.795, 8.89, 2.549], [1.231, 6.199, 10.306], [9.821, 6.083, 6.616], [3.771, 11.421, 3.237], [9.538, 0.059, 6.442], [2.156, 3.048, 2.028], [0.015, 0.128, 4.223], [4.503, 2.49, 7.519], [2.083, 8.533, 4.164], [10.121, 6.4, 3.26], [9.325, 2.646, 1.177], [7.095, 6.186, 7.901], [6.657, 9.72, 7.436], [7.296, 0.658, 8.285], [8.903, 8.75, 8.504], [1.171, 8.596, 0.039], [3.848, 7.857, 10.528], [0.602, 1.165, 6.917], [8.204, 8.342, 5.613], [1.485, 6.511, 2.058], [9.389, 2.063, 3.976], [9.699, 11.33, 1.693], [0.207, 3.127, 4.205], [6.232, 3.936, 9.525], [5.553, 11.05, 5.674], [1.036, 11.331, 1.136], [9.904, 3.061, 6.694], [0.057, 7.889, 7.979], [4.652, 8.944, 1.434], [5.085, 8.547, 5.256], [2.796, 3.247, 5.194], [11.307, 8.829, 2.36], [7.638, 4.151, 3.852], [6.517, 0.821, 2.36], [5.794, 5.927, 5.415], [8.151, 5.003, 0.262], [2.924, 1.95, 10.025], [9.562, 5.094, 9.376], [10.999, 8.634, 5.225], [6.924, 1.915, 5.758], [3.56, 11.123, 0.171], [2.632, 5.37, 7.674], [9.194, 11.081, 10.195], [0.804, 10.825, 9.62], [5.926, 2.434, 0.243], [1.06, 5.771, 4.782], [6.286, 11.235, 10.649], [2.642, 8.803, 6.935], [11.269, 4.752, 0.534], [4.843, 7.693, 7.619], [9.866, 7.495, 0.212], [4.167, 10.179, 9.055], [7.778, 11.352, 4.338], [3.686, 5.4, 3.536], [0.565, 3.408, 9.019], [8.944, 2.513, 9.858], [6.058, 6.342, 10.84], [6.754, 8.838, 10.357], [3.167, 11.366, 6.59], [4.059, 4.692, 11.393]]}}, "structure_relaxed_by_dft": {"cubic_cell_side_angstrom": 11.475, "positions_angstrom": {"Hf": [[4.457, 9.81, 7.037], [9.664, 3.889, 11.115], [9.835, 8.019, 6.801], [7.434, 11.47, 6.345], [7.583, 10.235, 9.21], [4.903, 9.587, 10.898], [6.527, 7.563, 6.447], [0.412, 7.414, 3.712], [6.141, 4.43, 0.02], [7.418, 1.98, 3.793], [5.66, 4.799, 3.773], [10.671, 1.503, 5.504], [0.271, 6.791, 0.482], [1.814, 0.446, 10.841], [1.947, 4.166, 3.727]], "La": [[1.953, 8.53, 9.269], [10.643, 9.881, 0.177], [2.36, 9.806, 2.158], [5.255, 1.587, 9.449], [8.115, 6.925, 9.913], [4.291, 1.586, 1.721], [0.145, 5.511, 8.127], [8.262, 6.779, 1.991], [1.772, 3.838, 11.081], [8.003, 3.855, 7.918], [3.932, 6.671, 1.15], [4.401, 1.5, 5.384], [10.581, 1.22, 8.865], [3.274, 6.861, 5.661], [11.217, 1.667, 2.154], [4.672, 5.862, 8.962], [5.878, 9.993, 3.441], [1.232, 10.333, 5.95], [9.866, 4.568, 4.671], [7.954, 0.928, 0.411], [2.272, 2.841, 7.508], [9.56, 10.0, 3.709]], "O": [[5.996, 5.564, 1.965], [0.282, 1.816, 11.102], [5.346, 2.838, 3.563], [7.78, 8.848, 2.561], [1.222, 6.196, 10.289], [9.785, 6.069, 6.59], [3.79, 11.405, 3.234], [9.544, 0.038, 6.437], [2.14, 3.031, 2.017], [0.03, 0.119, 4.217], [4.508, 2.503, 7.515], [2.083, 8.514, 4.167], [10.124, 6.377, 3.238], [9.276, 2.659, 1.185], [7.073, 6.173, 7.871], [6.633, 9.682, 7.427], [7.278, 0.652, 8.266], [8.874, 8.726, 8.483], [1.181, 8.588, 0.053], [3.841, 7.852, 10.511], [0.606, 1.156, 6.913], [8.185, 8.392, 5.605], [1.506, 6.493, 2.058], [9.39, 2.075, 3.98], [9.665, 11.313, 1.691], [0.222, 3.107, 4.218], [6.22, 3.928, 9.506], [5.556, 11.039, 5.678], [1.035, 11.341, 1.15], [9.907, 3.045, 6.704], [0.06, 7.894, 7.935], [4.646, 8.936, 1.445], [5.071, 8.55, 5.254], [2.802, 3.238, 5.182], [11.292, 8.793, 2.352], [7.645, 4.167, 3.845], [6.511, 0.809, 2.347], [5.786, 5.952, 5.386], [8.13, 4.997, 0.236], [2.923, 1.955, 10.035], [9.555, 5.079, 9.358], [10.978, 8.612, 5.206], [6.946, 1.922, 5.749], [3.547, 11.109, 0.163], [2.62, 5.37, 7.654], [9.176, 11.05, 10.172], [0.799, 10.811, 9.599], [5.927, 2.43, 0.247], [1.049, 5.746, 4.782], [6.271, 11.212, 10.627], [2.638, 8.794, 6.933], [11.238, 4.751, 0.549], [4.826, 7.683, 7.613], [9.856, 7.498, 0.188], [4.168, 10.183, 9.041], [7.773, 11.35, 4.321], [3.687, 5.385, 3.53], [0.568, 3.404, 8.994], [8.905, 2.505, 9.839], [6.021, 6.33, 10.822], [6.745, 8.82, 10.363], [3.159, 11.362, 6.574], [4.041, 4.662, 11.393]]}}, "run_times": ["melt and quench on the learned potential PET-MAD-S 1.6 (with VASP's single points, to correct its pressure), 5 runs (100 atoms): 4,821 to 12,018 s each on 4 vCPUs (AMD EPYC, Intel Xeon).", "r²SCAN+rVV10 relaxation in VASP, 6 runs (100 to 103 atoms): 578 to 1,231 s each on 16 vCPUs (AMD EPYC, Intel Xeon).", "r²SCAN response to a field in VASP, 4 runs (100 to 103 atoms): 1,911 to 3,704 s each on 16 vCPUs (Intel Xeon).", "r²SCAN+rVV10 force constants in VASP, 4 runs (100 to 103 atoms): 1,093 to 2,779 s each on 16 vCPUs (AMD EPYC, Intel Xeon).", "r²SCAN+rVV10 elastic constants in VASP, 6 runs (100 to 103 atoms): 1,703 to 6,349 s each on 16 vCPUs (AMD EPYC, Intel Xeon).", "HSE06 levels in VASP, 4 runs (100 to 103 atoms): 337 to 788 s each on 16 vCPUs (AMD EPYC, Intel Xeon).", "r²SCAN optical spectrum in VASP, 4 runs (100 to 103 atoms): 1,047 to 1,481 s each on 16 vCPUs (AMD EPYC, Intel Xeon).", "melt and quench on the learned potential PET-MAD-S 1.6 (103 atoms): 7,863 s on 4 vCPUs (Intel Xeon)."]}